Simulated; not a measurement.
{"formula": "RbPuSnSe3", "space_group": "P2_1/m", "property": "magnetic ground state among collinear orders", "method": {"name": "r²SCAN+rVV10", "program": "dft", "known_error": "On compounds of Ce, Yb and the actinides in our tests, it told rightly whether a magnet has a net moment or is an antiferromagnet in 29 of 41, and gave moments to 30 of 43 that have no magnetic order."}, "notes": ["The moments are spins alone, and a site's is that within a sphere whose radius is about 0.4 of its atom's shortest bond.", "A label such as Se1 counts that element's sites, in the structure's order.", "The values with spin–orbit coupling rest on a further run, with no atom moved and the spins started along c. All the others leave it out. A small change in an actinide's spin doesn't show that the coupling matters little.", "A partly filled 5f shell has several states in r²SCAN, and a calculation can end in one that is up to 0.1 eV per atom above the lowest, with another gap and another ranking of the magnetic orders.", "The moments on plutonium are the spins alone, without the orbital moment, which opposes the spin and is usually as large or larger. The real moments on plutonium, and their order, may be quite different, or they may vanish. With five 5f electrons plutonium's real moment is about 1 μB at most, and with six it is zero, so a larger spin here doesn't mean a larger real moment.", "r²SCAN puts the filled 5f levels of plutonium too high and the empty ones too low, so the real gap may be much wider than r²SCAN's.", "The ground state's two gaps alone don't show whether spin–orbit coupling has inverted the bands.", "With spin–orbit coupling a gap in r²SCAN+rVV10 is usually too narrow, unless the bands are inverted, so it needn't be nearer the real one than the gap without."], "caution": "Some of these results are doubtful; see the notes after them.", "structure": {"cell": {"a": 8.769, "b": 4.249, "c": 11.34, "beta": 107.57}, "sites": [["Rb", "2e", 0.2243, 0.25, 0.2639], ["Pu", "2e", 0.6398, 0.25, 0.1535], ["Sn", "2e", 0.1416, 0.25, 0.5591], ["Se", "2e", 0.1135, 0.25, 0.7844], ["Se", "2e", 0.5973, 0.25, 0.8917], ["Se", "2e", 0.6489, 0.25, 0.4165]], "relaxed_in": "r²SCAN+rVV10", "starting_structure": "a calculated one from the Alexandria database"}, "values": {"magnetic_order": "ferromagnetic", "kind_of_order_is_decided_in_this_method": false, "net_moment_μB_per_formula_unit": 5.0, "magnetisation_T": 0.29, "site_moments_μB": {"Pu": 4.8, "Se1": -0.04, "Se2": -0.07}, "with_spin_orbit": {"sizes_of_spin_moments_μB": {"Pu": 4.62}, "net_spin_moment_μB_per_formula_unit": 4.85}, "without_it_on_the_same_k_points": {"sizes_of_spin_moments_μB": {"Pu": 4.8}, "net_spin_moment_μB_per_formula_unit": 5.0}, "list_of_orders": [{"order": "spins opposed in none of the Pu–Pu pairs at 4.18 Å, none at 8.36 Å and all at 8.73 Å", "energy_meV_per_magnetic_atom": -0.2}, {"order": "spins opposed in none of the Pu–Pu pairs at 4.18 Å, all at 8.36 Å and all at 8.73 Å", "energy_meV_per_magnetic_atom": -0.1}, {"order": "parallel spins", "energy_meV_per_magnetic_atom": 0}, {"order": "spins opposed in none of the Pu–Pu pairs at 4.18 Å, all at 8.36 Å and none at 8.73 Å", "energy_meV_per_magnetic_atom": 0.0}, {"order": "spins opposed in all of the Pu–Pu pairs at 4.18 Å, all at 8.36 Å and all at 8.73 Å", "energy_meV_per_magnetic_atom": 9.1}]}, "ground_state": {"method": "r²SCAN+rVV10", "program": "dft", "energy_above_hull_meV_per_atom": 38}, "notes_on_the_results": {"notes": ["By their coarse meshes of k-points, the list's energies can be several meV off.", "The magnetic order is undecided, since the lowest states are too close to rank with confidence. One of them has opposed spins and no net moment, and the values are for another.", "This is the lowest state found from ten collinear starts. The list's distances and energies, per Pu, are from rougher runs with fewer k-points, on the structure relaxed from parallel spins. With the full k-points, and relaxed only where that promised a gain, the best other state lies within 0.1 meV per Pu of it. The list leaves out further states, from +4.6 up."]}}